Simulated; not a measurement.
{"material": "amorphous SiO₂/largely crystalline HfO₂ with an oxide layer of 50% Dy and 50% Li", "family": "dipole layers between amorphous silica and largely crystalline hafnia", "design": {"dopant": "Li", "codopant": "Dy", "share": 50}, "added_cations_1e14_per_cm2": {"Dy": 3.63, "Li": 3.63}, "method": "Learned potentials made this structure. NEP89 quenched the two films, and PET-MAD relaxed them, and then, with every mass set to 25 u, melted the middle of the stack at 5000 K, held it at 3200 K for 4.5 ps, cooled it to 1400 K in 9 ps and then to 100 K, and relaxed it. r²SCAN in our DFT code at 500 eV (PAW, Γ point, dipole correction) then relaxed it for up to 12 steps, towards 0.12 eV/Å. Atoms tagged 0 stayed where the potentials put them, and those tagged 2 moved as one body. The undoped stacks' and crystalline oxides' values were calculated beforehand in our DFT code, with the same PAW files. A threshold shift is the vacuum step of a blank, which is the same stack with a layer of HfO₂, less this stack's. The learned potential is poor for open 4f shells, so it melted Y in place of Dy, and only the DFT relaxation tells the two apart. There Dy is trivalent, with its 4f electrons held in the core, so their levels are left out of the gap.", "check_against_measurements": "This method missed its check: for six elements, differences between mean shifts were 0.32 V off, where 0.25 was allowed and predicting no change gives 0.44. That supports a large change's direction, and not its size. The other quantities are unchecked. Measured with Dy alone, in other stacks: about −0.25 V from a 1 nm cap, of which an unknown share reached the interface (Van Elshocht et al., Journal of Vacuum Science and Technology B 27, 209, 2009). No measured shift was compared for Li.", "limits": "There is no silicon channel, gate metal or fixed charge, and the layer was put at the interface by hand. The potentials have no explicit long-range electrostatics. PET-MAD's energies favour large dipoles more than r²SCAN's do, so it probably exaggerates differences between layers. The slab's free faces can set its gap. The melt's height is fixed by an assumed volume for each oxide, which the added thickness mostly repeats.", "note": "This is one small glass. Its step scatters from glass to glass by 0.6 to 1.2 V, depending on the layer, so only the mean of many is a prediction. A state's shares are as our DFT code divides it among the atoms, and another division would give other shares.", "caution": "Some of these results are doubtful; see the notes after them.", "zero_of_the_shifts": "The blank only adds HfO₂ to HfO₂, which should shift nothing, yet its vacuum step lies 0.26 ± 0.05 V from that of the stack with no layer, for an unknown cause. So the zero of these shifts is unsure by about that much, and those from the blank were mostly more negative than the measured ones.", "threshold_shift_of_all_cells_V": {"mean": -0.614, "standard_error": 0.071, "cells": 128, "mean_from_the_stack_with_no_layer": -0.349}, "r2SCAN": {"vacuum_step_hafnia_less_silica_eV": -1.593, "slab_gap_eV": 4.014, "highest_filled_state_shares": {"O": 0.95, "Si": 0.01, "Hf": 0.02, "Dy": 0.01, "Li": 0.01}, "lowest_empty_state_shares": {"O": 0.39, "Si": 0.0, "Hf": 0.61, "Dy": 0.0, "Li": 0.0}, "threshold_shift_V": -0.183, "largest_force_left_eV_per_angstrom": 0.062, "dopants": {"Dy": {"effective_coordination_number": 4.28, "oxygen_bond_angstrom": 2.208, "share_of_its_oxygens_on_Si": 0.67, "share_of_its_oxygens_on_Hf": 0.5}, "Li": {"effective_coordination_number": 3.49, "oxygen_bond_angstrom": 2.042, "share_of_its_oxygens_on_Si": 0.73, "share_of_its_oxygens_on_Hf": 0.53}}, "Si_O_Si_bridges": 37, "oxygens_on_one_Si": 22, "O_O_bonds": 0}, "structure_from_the_learned_potentials": {"cell_angstrom": [10.5, 10.5, 29.0], "elements": "O O Si O Si Si Si O O O O Si O O O O O O O Si O Si O Si O Si Si O O Si O Si O O O O O Si O O Si O Si Si O O Si O O O O Si Si O O O Si O Si O O O O O O O O Si O Si Si O O O O O Hf O O Hf Hf Hf O O Hf O O O O O Hf O O Hf Hf Hf Hf O O O O O Hf O Hf O O O Hf O O O O O O O Hf Hf Hf Hf Hf O Hf Hf O O O O O O Hf O O Hf O O O Hf O O Hf O O O O O O Dy O Dy Dy Li O Li Li Dy O O Li O", "tags": "1010111001001001011010101001001001000011101110100000010011100111011000101121211111112112222112121211112112212112222211111121211111112111122111111111111111111111", "positions_angstrom": [[3.462, 1.42, 10.034], [4.858, 1.587, 7.67], [5.021, 6.899, 9.604], [4.294, 5.002, 6.748], [8.545, 1.555, 15.278], [1.388, 9.806, 11.919], [2.299, 9.651, 15.698], [9.667, 4.363, 6.152], [8.791, 8.791, 8.296], [9.92, 1.783, 14.5], [9.619, 6.216, 7.816], [8.195, 3.984, 6.773], [3.412, 3.965, 12.339], [8.882, 0.385, 5.201], [7.023, 5.058, 6.417], [0.555, 5.629, 11.724], [2.601, 3.229, 5.936], [2.246, 8.876, 10.925], [6.624, 3.04, 10.229], [2.325, 1.642, 6.037], [8.082, 4.922, 17.2], [7.65, 1.052, 6.047], [7.958, 6.112, 14.824], [9.894, 7.629, 8.552], [3.793, 6.263, 13.502], [5.708, 5.776, 7.005], [1.197, 8.036, 6.276], [0.79, 8.648, 12.935], [0.794, 8.129, 7.874], [0.125, 5.529, 6.722], [5.836, 8.08, 10.418], [8.999, 10.402, 8.302], [2.305, 1.253, 7.64], [8.705, 6.814, 12.338], [0.942, 1.291, 5.295], [7.701, 0.554, 7.599], [5.988, 5.991, 8.592], [3.509, 1.893, 8.547], [8.045, 10.498, 12.058], [8.931, 8.581, 14.264], [3.99, 4.628, 13.672], [0.524, 9.231, 5.424], [8.053, 7.306, 13.699], [0.069, 8.52, 14.39], [0.168, 0.311, 11.536], [8.339, 3.732, 8.37], [3.778, 0.316, 13.557], [3.242, 3.494, 8.557], [4.696, 9.592, 7.113], [5.389, 7.23, 6.343], [7.774, 2.646, 5.994], [4.857, 0.524, 6.412], [4.173, 8.086, 7.021], [8.643, 4.984, 10.575], [3.883, 7.493, 8.514], [3.593, 0.827, 5.428], [8.146, 3.543, 10.039], [0.346, 7.077, 15.007], [9.635, 6.104, 11.198], [1.544, 5.079, 7.382], [6.196, 0.616, 5.514], [9.037, 2.481, 11.01], [4.122, 6.058, 10.599], [9.936, 7.324, 10.124], [0.556, 6.672, 5.656], [8.856, 0.43, 9.74], [2.464, 0.332, 12.603], [10.387, 0.167, 5.781], [2.803, 8.039, 6.16], [2.924, 4.26, 7.152], [9.162, 0.857, 11.259], [10.269, 0.291, 7.392], [5.203, 2.758, 20.54], [8.588, 1.139, 20.925], [6.256, 4.556, 21.975], [0.84, 4.642, 19.618], [1.982, 6.303, 22.952], [3.694, 4.212, 19.005], [2.156, 3.049, 17.23], [1.646, 6.511, 19.183], [4.804, 7.678, 14.714], [6.314, 9.45, 11.838], [5.574, 0.362, 10.814], [0.022, 4.46, 15.874], [9.667, 1.054, 22.73], [7.348, 2.956, 19.26], [0.846, 0.906, 19.325], [6.255, 1.056, 21.982], [8.453, 2.804, 23.076], [3.311, 8.054, 22.913], [7.144, 6.309, 21.357], [4.739, 1.554, 13.313], [2.504, 9.691, 17.278], [1.982, 9.8, 22.956], [4.269, 8.031, 21.066], [7.145, 2.805, 21.357], [1.581, 2.8, 19.142], [8.451, 6.298, 23.072], [2.707, 6.226, 21.043], [6.507, 0.932, 17.96], [8.077, 9.772, 19.154], [3.236, 8.053, 19.307], [9.668, 4.554, 22.717], [0.708, 9.697, 15.322], [6.656, 4.602, 15.705], [3.307, 1.052, 22.903], [0.23, 2.796, 22.014], [5.252, 9.783, 20.504], [7.145, 9.806, 21.36], [8.67, 4.449, 20.969], [8.921, 0.954, 16.805], [8.45, 9.8, 23.083], [0.229, 6.302, 22.016], [0.229, 9.8, 22.025], [6.254, 8.056, 21.984], [0.942, 4.549, 23.79], [4.211, 4.578, 21.024], [4.253, 0.99, 21.14], [5.281, 2.338, 18.482], [9.137, 4.611, 18.954], [3.517, 4.68, 16.907], [7.892, 6.359, 19.479], [9.667, 8.054, 22.726], [9.062, 7.969, 18.962], [3.309, 4.556, 22.902], [2.961, 8.32, 15.108], [3.652, 1.183, 19.112], [5.202, 6.298, 20.515], [5.289, 3.504, 16.883], [5.557, 4.227, 13.963], [9.597, 6.097, 16.202], [2.786, 9.876, 21.1], [0.941, 1.054, 23.799], [8.535, 1.3, 18.736], [8.629, 8.007, 17.035], [5.003, 5.95, 15.985], [0.599, 8.351, 19.316], [1.98, 2.801, 22.95], [0.94, 8.049, 23.797], [8.626, 8.145, 21.041], [2.014, 9.857, 19.164], [9.93, 2.81, 18.606], [10.202, 6.271, 18.204], [2.692, 2.78, 21.053], [5.424, 8.655, 16.296], [2.494, 6.278, 17.456], [7.39, 0.487, 14.84], [2.431, 6.665, 11.724], [3.076, 0.449, 15.054], [1.132, 2.878, 15.216], [4.787, 2.567, 11.374], [6.194, 1.954, 14.365], [4.672, 9.453, 13.275], [3.708, 10.048, 10.302], [3.843, 8.081, 17.446], [7.246, 9.696, 16.586], [3.043, 4.149, 14.956], [6.556, 7.861, 13.471], [6.504, 1.208, 9.299], [7.642, 2.935, 15.284]]}, "structure_after_r2SCAN": {"cell_angstrom": [10.5, 10.5, 29.0], "elements": "O O Si O Si Si Si O O O O Si O O O O O O O Si O Si O Si O Si Si O O Si O Si O O O O O Si O O Si O Si Si O O Si O O O O Si Si O O O Si O Si O O O O O O O O Si O Si Si O O O O O Hf O O Hf Hf Hf O O Hf O O O O O Hf O O Hf Hf Hf Hf O O O O O Hf O Hf O O O Hf O O O O O O O Hf Hf Hf Hf Hf O Hf Hf O O O O O O Hf O O Hf O O O Hf O O Hf O O O O O O Dy O Dy Dy Li O Li Li Dy O O Li O", "tags": "1010111001001001011010101001001001000011101110100000010011100111011000101121211111112112222112121211112112212112222211111121211111112111122111111111111111111111", "positions_angstrom": [[3.538, 1.427, 10.038], [4.858, 1.587, 7.67], [5.032, 6.917, 9.603], [4.294, 5.002, 6.748], [8.943, 1.792, 15.486], [1.631, 9.96, 11.958], [2.609, 9.819, 15.831], [9.667, 4.363, 6.152], [8.791, 8.791, 8.296], [10.328, 2.028, 14.734], [9.619, 6.216, 7.816], [8.195, 3.984, 6.773], [3.721, 4.055, 12.56], [8.882, 0.385, 5.201], [7.023, 5.058, 6.417], [0.759, 5.789, 11.718], [2.601, 3.229, 5.936], [2.451, 9.0, 10.961], [6.724, 3.106, 10.317], [2.325, 1.642, 6.037], [8.444, 5.183, 17.396], [7.65, 1.052, 6.047], [8.296, 6.333, 14.988], [9.894, 7.629, 8.552], [4.122, 6.423, 13.614], [5.708, 5.776, 7.005], [1.197, 8.036, 6.276], [1.152, 8.802, 13.044], [0.794, 8.129, 7.874], [0.125, 5.529, 6.722], [5.866, 8.097, 10.416], [8.999, 10.402, 8.302], [2.305, 1.253, 7.64], [8.901, 6.832, 12.423], [0.942, 1.291, 5.295], [7.701, 0.554, 7.599], [5.988, 5.991, 8.592], [3.509, 1.893, 8.547], [8.187, 10.523, 12.085], [9.274, 8.716, 14.281], [4.328, 4.792, 13.84], [0.524, 9.231, 5.424], [8.351, 7.454, 13.78], [0.398, 8.665, 14.48], [0.333, 0.371, 11.57], [8.339, 3.732, 8.37], [4.036, 0.436, 13.589], [3.242, 3.494, 8.557], [4.696, 9.592, 7.113], [5.389, 7.23, 6.343], [7.774, 2.646, 5.994], [4.857, 0.524, 6.412], [4.173, 8.086, 7.021], [8.832, 4.992, 10.612], [3.883, 7.493, 8.514], [3.593, 0.827, 5.428], [8.251, 3.582, 10.059], [0.672, 7.219, 15.092], [9.791, 6.157, 11.228], [1.544, 5.079, 7.382], [6.196, 0.616, 5.514], [9.157, 2.481, 10.968], [4.136, 6.107, 10.63], [9.95, 7.373, 10.13], [0.556, 6.672, 5.656], [8.962, 0.39, 9.759], [2.719, 0.496, 12.626], [10.387, 0.167, 5.781], [2.803, 8.039, 6.16], [2.924, 4.26, 7.152], [9.303, 0.865, 11.259], [10.269, 0.291, 7.392], [5.641, 3.032, 20.784], [9.032, 1.424, 21.134], [6.707, 4.839, 22.182], [1.276, 4.94, 19.817], [2.432, 6.585, 23.159], [4.193, 4.457, 19.205], [2.558, 3.302, 17.474], [2.065, 6.808, 19.389], [5.13, 7.853, 14.846], [6.451, 9.469, 11.822], [5.699, 0.387, 10.831], [0.377, 4.716, 16.211], [10.117, 1.336, 22.937], [7.757, 3.24, 19.468], [1.294, 1.172, 19.575], [6.705, 1.338, 22.189], [8.903, 3.086, 23.283], [3.762, 8.337, 23.12], [7.595, 6.591, 21.564], [5.054, 1.636, 13.337], [2.812, 9.986, 17.406], [2.432, 10.082, 23.162], [4.709, 8.312, 21.267], [7.595, 3.087, 21.564], [1.985, 3.072, 19.386], [8.901, 6.581, 23.279], [3.152, 6.519, 21.24], [6.9, 1.206, 18.18], [8.489, 10.05, 19.384], [3.692, 8.357, 19.485], [10.119, 4.837, 22.924], [1.018, 9.822, 15.449], [7.028, 4.811, 15.864], [3.758, 1.334, 23.11], [0.68, 3.078, 22.22], [5.702, 10.059, 20.724], [7.595, 10.088, 21.567], [9.118, 4.732, 21.168], [9.316, 1.234, 17.028], [8.9, 10.082, 23.29], [0.68, 6.584, 22.223], [0.679, 10.082, 22.232], [6.704, 8.338, 22.191], [1.392, 4.832, 23.997], [4.661, 4.859, 21.234], [4.701, 1.259, 21.358], [5.704, 2.64, 18.715], [9.553, 4.892, 19.131], [3.932, 4.923, 17.105], [8.334, 6.646, 19.683], [10.117, 8.337, 22.932], [9.501, 8.259, 19.155], [3.76, 4.838, 23.109], [3.297, 8.46, 15.337], [4.092, 1.439, 19.333], [5.65, 6.579, 20.726], [5.69, 3.75, 17.08], [5.889, 4.401, 14.172], [9.929, 6.374, 16.396], [3.233, 10.148, 21.311], [1.392, 1.337, 24.006], [8.933, 1.573, 18.944], [9.02, 8.299, 17.231], [5.364, 6.176, 16.14], [1.042, 8.655, 19.512], [2.431, 3.084, 23.157], [1.391, 8.331, 24.004], [9.084, 8.419, 21.245], [2.49, 10.157, 19.336], [10.345, 3.075, 18.874], [10.613, 6.569, 18.391], [3.129, 3.071, 21.263], [5.795, 8.879, 16.385], [2.938, 6.526, 17.694], [7.814, 0.699, 15.053], [2.612, 6.846, 11.892], [3.373, 0.574, 15.093], [1.493, 3.154, 15.503], [4.851, 2.615, 11.381], [6.587, 2.149, 14.356], [4.874, 9.533, 13.309], [3.918, 10.062, 10.264], [4.227, 8.294, 17.585], [7.573, 9.96, 16.814], [3.391, 4.387, 15.168], [6.848, 8.013, 13.557], [6.582, 1.279, 9.322], [8.026, 3.161, 15.444]]}, "notes_on_the_results": {"known_limit": "Where our DFT code holds a lanthanide's 4f shell in the core, it uses pslibrary's PAW files with an added f projector. That projector was set by agreement with VASP, so a repeat in VASP isn't wholly independent. "}, "run_times": ["melt and quench of 2 cells with the learned potential PET-MAD, 64 runs (160 atoms): 2,082 to 7,195 s each on 4 vCPUs (AMD EPYC, Intel Xeon).", "r²SCAN relaxation in our DFT code, 128 runs (160 atoms): 103 to 866 s each on 16 vCPUs (AMD EPYC, Intel Xeon).", "HSE06 single point in our DFT code, 4 runs (160 atoms): 633 to 886 s each on 16 vCPUs (AMD EPYC, Intel Xeon)."]}